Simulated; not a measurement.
{"formula": "Hf4Bi3S", "space_group": "Pmmn", "property": "plasma frequency and Fermi velocity", "method": {"name": "r²SCAN+rVV10", "program": "The DFT code and BoltzTraP2 26.3.1", "known_error": "In our tests on 28 metals, its plasma frequencies missed the measured ones by 13% in the median and were mostly too high, most of all in the magnets Fe and FeSn, at 1.7 and 2.6 times the measured."}, "notes": ["BoltzTraP2 interpolated the bands from 620 irreducible k-points. The sums over the Fermi surface are at 300 K, without spin–orbit coupling. The plasma frequency is Drude's, unscreened. All electrons are taken to have one mean free path λ, which isn't calculated. Correlations that make electrons heavier are left out."], "structure": {"origin_choice": 2, "cell": {"a": 5.197, "b": 10.441, "c": 7.474}, "sites": [["Hf", "2a", 0.25, 0.25, 0.1047], ["Hf", "2b", 0.25, 0.75, 0.1465], ["Hf", "4e", 0.25, 0.511, 0.8844], ["Bi", "2a", 0.25, 0.25, 0.6829], ["Bi", "4e", 0.25, 0.0085, 0.3098], ["S", "2b", 0.25, 0.75, 0.8019]], "relaxed_in": "r²SCAN+rVV10", "starting_structure": "a calculated one from the Alexandria database"}, "values": {"plasma_frequency_eV": 3.0, "rms_fermi_velocity_1e5_m_per_s": 4.72, "resistivity_times_mean_free_path_1e-16_ohm_m2": 27.0, "lowest_plasma_frequency_eV": 2.06, "highest_plasma_frequency_eV": 3.46, "resistivity_times_mean_free_path_along_best_axis_1e-16_ohm_m2": 20.9, "resistivity_times_mean_free_path_along_worst_axis_1e-16_ohm_m2": 50.8}, "ground_state": {"method": "r²SCAN+rVV10", "program": "dft", "energy_above_hull_meV_per_atom": 83, "magnetic_order": "none"}, "notes_on_the_results": {"notes": ["The plasma frequency is 3.46 eV along a, 3.26 along b and 2.06 along c, with a root mean square of 3.00. On their own k-mesh, these sums have 0.39 states per eV and atom at the Fermi level.", "The resistivity times λ is 20.9 × 10⁻¹⁶ Ω m² along a, 23.0 along b and 50.8 along c, with a harmonic mean of 27.0."]}, "run_times": {"this_property": ["r²SCAN+rVV10 single point with band energies, 7 runs (16 atoms, 108 k-points): from 26 s (bands at 45 k-points) to 2.4 min (bands at 320 k-points) on 16 vCPUs (Intel Xeon), summing to 9.4 min.", "BoltzTraP2, band interpolation and Boltzmann transport, 4 runs (16 atoms): from 4 s (7 bands, 45 irreducible k-points) to 7 s (8 bands, 620 irreducible k-points) on 4 vCPUs (AMD EPYC), summing to 20 s.", "Together these used 2.5 vCPU-hours."]}}